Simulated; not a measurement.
{"material": "amorphous SiO₂/largely crystalline HfO₂ with an oxide layer of 75% Yb and 25% Sr", "family": "dipole layers between amorphous silica and largely crystalline hafnia", "design": {"dopant": "Yb", "codopant": "Sr", "share": 25}, "added_cations_1e14_per_cm2": {"Sr": 1.81, "Yb": 5.44}, "method": "Learned potentials made this structure. NEP89 quenched the two films, and PET-MAD relaxed them, and then, with every mass set to 25 u, melted the middle of the stack at 5000 K, held it at 3200 K for 4.5 ps, cooled it to 1400 K in 9 ps and then to 100 K, and relaxed it. r²SCAN in VASP at 420 eV (PAW, Γ point, dipole correction) then relaxed it for up to 12 steps, towards 0.12 eV/Å. Atoms tagged 0 stayed where the potentials put them, and those tagged 2 moved as one body. A threshold shift is the vacuum step of a blank, which is the same stack with a layer of HfO₂, less this stack's. The learned potential is poor for open 4f shells, so it melted Lu in place of Yb, and only the DFT relaxation tells the two apart. There Yb is trivalent, with its 4f electrons held in the core, so their levels are left out of the gap. Our DFT code has no PAW file of Eu, Gd or Yb with 4f in the core, so VASP calculated these cells. The undoped ones are our DFT code's.", "check_against_measurements": "This method missed its check: for six elements, differences between mean shifts were 0.32 V off, where 0.25 was allowed and predicting no change gives 0.44. That supports a large change's direction, and not its size. The other quantities are unchecked. Measured with Sr alone, in other stacks: the most negative of five caps of unknown dose (Kirsch et al., Applied Physics Letters, 2008), whose shifts were 0.25 to 0.6 V in size (Sivasubramani et al., VLSI Symposium 2007). No measured shift was compared for Yb.", "limits": "There is no silicon channel, gate metal or fixed charge, and the layer was put at the interface by hand. The potentials have no explicit long-range electrostatics. PET-MAD's energies favour large dipoles more than r²SCAN's do, so it probably exaggerates differences between layers. The slab's free faces can set its gap. The melt's height is fixed by an assumed volume for each oxide, which the added thickness mostly repeats.", "note": "This is one small glass. Its step scatters from glass to glass by 0.6 to 1.2 V, depending on the layer, so only the mean of many is a prediction. A state's shares are of its weight inside VASP's PAW spheres, and another division would give other shares.", "zero_of_the_shifts": "The blank only adds HfO₂ to HfO₂, which should shift nothing, yet its vacuum step lies 0.26 ± 0.05 V from that of the stack with no layer, for an unknown cause. So the zero of these shifts is unsure by about that much, and those from the blank were mostly more negative than the measured ones.", "threshold_shift_of_all_cells_V": {"mean": -0.468, "standard_error": 0.078, "cells": 127, "mean_from_the_stack_with_no_layer": -0.205}, "r2SCAN": {"vacuum_step_hafnia_less_silica_eV": -0.245, "slab_gap_eV": 3.879, "highest_filled_state_shares": {"Si": 0.0, "O": 0.92, "Hf": 0.07, "Yb": 0.01, "Sr": 0.0}, "lowest_empty_state_shares": {"Si": 0.11, "O": 0.36, "Hf": 0.17, "Yb": 0.28, "Sr": 0.08}, "threshold_shift_V": -0.717, "largest_force_left_eV_per_angstrom": 0.151, "dopants": {"Sr": {"effective_coordination_number": 4.94, "oxygen_bond_angstrom": 2.583, "share_of_its_oxygens_on_Si": 0.83, "share_of_its_oxygens_on_Hf": 0.42}, "Yb": {"effective_coordination_number": 5.43, "oxygen_bond_angstrom": 2.2, "share_of_its_oxygens_on_Si": 0.43, "share_of_its_oxygens_on_Hf": 0.7}}, "Si_O_Si_bridges": 39, "oxygens_on_one_Si": 18, "O_O_bonds": 0}, "structure_from_the_learned_potentials": {"cell_angstrom": [10.5, 10.5, 29.0], "elements": "Si O Si O O Si Si O Si O O O O Si O Si O O O O Si O Si O O Si Si Si O O O O Si O O Si O O O Si O O O Si O Si O O O O O O O Si Si O O O O O O O Si Si Si O Si O O Si O O Hf Hf Hf Hf Hf O O O Hf Hf O Hf Hf O O O O O O Hf O O O O O O Hf Hf O Hf O O O O O O Hf O O O Hf O Hf O Hf Hf O O O O O Hf O Hf O O O O O Hf Hf O Hf Hf O O O O O O O O O Yb Yb O Yb O O Sr Yb O O Sr O Yb O O O Yb O", "tags": "1111001010010000000001011110000101010010101000101011001100011111111100112221222221112211211212121111121211121212221211212212121212211221211121221111111111111111111", "positions_angstrom": [[7.88, 5.123, 8.827], [8.097, 0.62, 10.347], [0.859, 0.655, 11.59], [10.452, 8.614, 15.636], [0.617, 8.298, 5.686], [5.634, 7.336, 8.367], [2.159, 1.569, 15.507], [6.863, 6.361, 8.817], [0.265, 7.462, 14.526], [8.092, 10.269, 7.763], [0.619, 5.64, 5.822], [4.867, 7.904, 9.687], [3.835, 1.949, 5.196], [0.667, 4.243, 6.652], [4.625, 6.351, 7.541], [8.202, 0.136, 6.168], [4.425, 3.103, 7.438], [7.179, 9.641, 5.356], [0.771, 4.534, 8.251], [8.822, 2.155, 8.397], [4.677, 1.736, 8.276], [7.64, 4.334, 10.213], [8.435, 2.931, 7.03], [5.756, 7.277, 12.705], [7.085, 7.758, 15.459], [1.231, 9.299, 16.408], [3.76, 1.292, 11.216], [1.352, 7.004, 6.282], [7.817, 1.752, 6.045], [5.42, 7.312, 5.195], [9.778, 3.491, 6.33], [0.019, 8.39, 9.961], [3.579, 0.453, 5.839], [8.644, 9.841, 19.081], [2.006, 3.444, 6.22], [3.723, 8.819, 10.447], [9.753, 10.49, 5.688], [1.272, 7.04, 7.916], [6.231, 2.212, 14.814], [5.799, 8.831, 5.761], [1.069, 9.764, 12.3], [2.869, 7.014, 5.734], [4.743, 1.895, 12.317], [7.788, 0.97, 8.811], [6.238, 1.427, 8.6], [0.658, 9.84, 6.184], [7.77, 2.598, 12.137], [2.009, 0.063, 5.629], [3.14, 2.219, 14.466], [0.725, 9.852, 7.793], [9.741, 7.432, 13.279], [8.213, 5.044, 12.772], [3.978, 0.544, 7.417], [3.627, 3.347, 6.042], [7.286, 4.12, 11.799], [1.155, 5.952, 10.432], [5.976, 8.555, 7.354], [4.214, 4.76, 5.443], [7.401, 4.099, 7.553], [4.252, 10.196, 11.137], [0.44, 5.957, 15.166], [3.942, 1.94, 9.725], [10.011, 2.623, 16.454], [0.478, 5.979, 8.961], [8.405, 1.128, 11.865], [0.615, 0.482, 10.001], [0.909, 9.542, 9.317], [2.642, 1.835, 17.042], [4.566, 9.791, 5.278], [4.319, 6.324, 5.938], [7.698, 0.102, 12.859], [9.324, 5.877, 8.836], [6.832, 4.346, 22.274], [9.419, 2.593, 23.372], [4.169, 9.595, 23.365], [2.291, 6.291, 16.015], [9.421, 9.592, 23.37], [8.272, 0.846, 23.798], [5.422, 6.094, 21.789], [2.701, 6.095, 21.984], [1.585, 4.346, 22.276], [7.812, 5.999, 19.433], [1.515, 4.262, 20.09], [10.275, 2.935, 19.785], [9.418, 6.092, 23.371], [5.463, 4.348, 23.748], [6.058, 4.777, 15.335], [5.301, 7.5, 17.864], [0.212, 7.848, 23.738], [1.395, 7.903, 20.15], [9.15, 3.799, 15.697], [1.585, 7.846, 22.268], [3.451, 4.668, 16.276], [8.271, 4.346, 23.8], [3.479, 5.506, 13.295], [0.212, 4.341, 23.746], [9.495, 4.798, 19.644], [1.04, 0.843, 20.067], [4.022, 7.489, 13.548], [2.555, 0.655, 18.732], [3.629, 2.206, 19.4], [6.834, 7.841, 22.27], [0.644, 2.268, 15.316], [2.698, 2.598, 21.988], [6.342, 0.893, 19.938], [4.631, 4.524, 18.618], [7.203, 5.314, 17.649], [0.174, 2.588, 21.79], [5.542, 2.87, 19.611], [7.953, 6.092, 21.978], [6.884, 7.634, 20.158], [5.419, 2.604, 21.789], [6.835, 0.846, 22.27], [2.698, 9.596, 21.977], [10.397, 9.288, 19.642], [5.461, 0.847, 23.737], [0.633, 6.125, 19.591], [7.662, 0.815, 18.26], [8.272, 7.838, 23.798], [6.809, 4.364, 20.2], [7.948, 2.597, 21.983], [3.022, 7.849, 23.795], [8.663, 2.082, 19.405], [4.169, 2.597, 23.374], [9.554, 7.347, 19.208], [1.583, 0.845, 22.27], [1.825, 7.637, 14.011], [3.022, 0.844, 23.796], [0.351, 2.968, 17.8], [0.171, 9.597, 21.784], [5.462, 7.846, 23.741], [5.569, 8.643, 16.19], [7.194, 3.328, 16.115], [3.021, 4.349, 23.805], [4.17, 6.096, 23.374], [5.28, 5.665, 17.081], [5.421, 9.591, 21.782], [6.244, 10.055, 17.439], [0.84, 9.955, 17.867], [6.406, 2.531, 17.765], [0.178, 6.091, 21.791], [3.173, 7.802, 11.595], [0.212, 0.841, 23.744], [7.945, 9.593, 21.988], [1.868, 10.467, 15.475], [4.597, 3.749, 13.979], [2.682, 3.829, 18.157], [4.298, 6.972, 15.533], [5.621, 9.22, 19.477], [2.518, 9.19, 9.474], [2.218, 1.581, 11.689], [3.92, 5.444, 10.872], [0.866, 7.75, 11.744], [5.729, 4.353, 12.091], [8.773, 1.577, 16.658], [10.296, 3.945, 13.524], [10.026, 1.473, 12.142], [5.803, 0.575, 13.582], [2.297, 8.157, 16.721], [1.611, 5.769, 17.852], [4.791, 9.382, 14.428], [7.555, 6.926, 13.625], [3.684, 9.703, 18.98]]}, "structure_after_r2SCAN": {"cell_angstrom": [10.5, 10.5, 29.0], "elements": "Si O Si O O Si Si O Si O O O O Si O Si O O O O Si O Si O O Si Si Si O O O O Si O O Si O O O Si O O O Si O Si O O O O O O O Si Si O O O O O O O Si Si Si O Si O O Si O O Hf Hf Hf Hf Hf O O O Hf Hf O Hf Hf O O O O O O Hf O O O O O O Hf Hf O Hf O O O O O O Hf O O O Hf O Hf O Hf Hf O O O O O Hf O Hf O O O O O Hf Hf O Hf Hf O O O O O O O O O Yb Yb O Yb O O Sr Yb O O Sr O Yb O O O Yb O", "tags": "1111001010010000000001011110000101010010101000101011001100011111111100112221222221112211211212121111121211121212221211212212121212211221211121221111111111111111111", "positions_angstrom": [[7.86, 5.1, 8.846], [8.069, 0.58, 10.339], [0.843, 0.497, 11.613], [10.446, 8.162, 15.606], [0.617, 8.298, 5.686], [5.634, 7.336, 8.367], [2.31, 0.994, 15.45], [6.863, 6.361, 8.817], [0.308, 7.082, 14.445], [8.092, 10.269, 7.763], [0.619, 5.64, 5.822], [4.88, 7.903, 9.682], [3.835, 1.949, 5.196], [0.667, 4.243, 6.652], [4.625, 6.351, 7.541], [8.202, 0.136, 6.168], [4.425, 3.103, 7.438], [7.179, 9.641, 5.356], [0.771, 4.534, 8.251], [8.822, 2.155, 8.397], [4.677, 1.736, 8.276], [7.515, 4.29, 10.204], [8.435, 2.931, 7.03], [5.638, 6.978, 12.536], [7.186, 7.407, 15.215], [1.258, 8.778, 16.374], [3.719, 1.218, 11.202], [1.352, 7.004, 6.282], [7.817, 1.752, 6.045], [5.42, 7.312, 5.195], [9.778, 3.491, 6.33], [-0.009, 8.24, 9.919], [3.579, 0.453, 5.839], [8.727, 9.276, 18.989], [2.006, 3.444, 6.22], [3.697, 8.715, 10.479], [9.753, 10.49, 5.688], [1.272, 7.04, 7.916], [6.33, 1.876, 14.784], [5.799, 8.831, 5.761], [1.168, 9.609, 12.283], [2.869, 7.014, 5.734], [4.724, 1.806, 12.284], [7.788, 0.97, 8.811], [6.238, 1.427, 8.6], [0.658, 9.84, 6.184], [7.943, 2.566, 12.14], [2.009, 0.063, 5.629], [3.466, 1.48, 14.473], [0.725, 9.852, 7.793], [9.828, 7.197, 13.164], [8.181, 5.027, 12.71], [3.978, 0.544, 7.417], [3.627, 3.347, 6.042], [7.269, 4.024, 11.809], [1.207, 5.875, 10.418], [5.976, 8.555, 7.354], [4.214, 4.76, 5.443], [7.401, 4.099, 7.553], [4.187, 10.116, 11.153], [0.49, 5.538, 14.984], [3.922, 1.89, 9.72], [10.161, 2.061, 16.341], [0.48, 5.977, 8.978], [8.329, 0.994, 11.895], [0.556, 0.341, 10.032], [0.869, 9.425, 9.304], [2.746, 1.27, 16.993], [4.566, 9.791, 5.278], [4.319, 6.324, 5.938], [7.48, -0.013, 12.801], [9.314, 5.822, 8.896], [6.892, 3.767, 22.171], [9.479, 2.014, 23.27], [4.229, 9.016, 23.262], [2.327, 5.747, 15.906], [9.481, 9.014, 23.267], [8.332, 0.268, 23.695], [5.483, 5.515, 21.687], [2.761, 5.516, 21.882], [1.645, 3.767, 22.174], [7.897, 5.427, 19.389], [1.597, 3.706, 19.985], [10.382, 2.371, 19.688], [9.478, 5.513, 23.269], [5.523, 3.77, 23.646], [6.089, 4.332, 15.368], [5.498, 7.011, 17.777], [0.273, 7.269, 23.636], [1.447, 7.32, 20.056], [9.261, 3.258, 15.65], [1.646, 7.268, 22.166], [3.511, 4.131, 16.133], [8.331, 3.767, 23.698], [3.46, 5.194, 13.355], [0.272, 3.762, 23.644], [9.578, 4.221, 19.554], [1.153, 0.265, 20.007], [4.003, 7.186, 13.576], [2.662, 0.097, 18.682], [3.724, 1.656, 19.312], [6.894, 7.262, 22.168], [0.848, 1.802, 15.206], [2.758, 2.019, 21.886], [6.46, 0.341, 19.846], [4.704, 3.968, 18.516], [7.259, 4.76, 17.596], [0.234, 2.009, 21.688], [5.632, 2.286, 19.524], [8.013, 5.513, 21.876], [6.972, 7.064, 20.082], [5.48, 2.025, 21.686], [6.896, 0.267, 22.168], [2.758, 9.018, 21.874], [10.465, 8.715, 19.574], [5.522, 0.268, 23.635], [0.694, 5.552, 19.481], [7.808, 0.281, 18.146], [8.332, 7.26, 23.695], [6.879, 3.786, 20.109], [8.008, 2.019, 21.881], [3.082, 7.271, 23.693], [8.784, 1.51, 19.324], [4.229, 2.018, 23.272], [9.624, 6.773, 19.119], [1.643, 0.267, 22.168], [1.847, 7.328, 13.905], [3.082, 0.265, 23.694], [0.471, 2.403, 17.714], [0.231, 9.018, 21.682], [5.523, 7.267, 23.639], [5.69, 8.161, 16.126], [7.291, 2.934, 16.128], [3.082, 3.77, 23.703], [4.23, 5.518, 23.272], [5.327, 5.174, 17.056], [5.481, 9.013, 21.679], [6.36, 9.558, 17.346], [0.924, 9.432, 17.836], [6.555, 1.979, 17.71], [0.238, 5.512, 21.689], [3.203, 7.656, 11.613], [0.272, 0.262, 23.642], [8.005, 9.014, 21.886], [1.931, 9.916, 15.432], [4.614, 3.435, 14.039], [2.758, 3.262, 18.056], [4.338, 6.54, 15.519], [5.756, 8.699, 19.388], [2.47, 9.053, 9.516], [2.165, 1.496, 11.671], [4.027, 5.281, 10.936], [0.94, 7.607, 11.717], [5.73, 4.127, 12.19], [8.961, 0.987, 16.575], [10.139, 3.654, 13.422], [9.972, 1.187, 12.23], [5.53, 0.348, 13.649], [2.262, 7.572, 16.651], [1.66, 5.18, 17.72], [4.79, 8.969, 14.45], [7.586, 6.998, 13.277], [3.808, 9.154, 18.862]]}, "run_times": ["melt and quench of 2 cells with the learned potential PET-MAD, 64 runs (163 atoms): 2,283 to 5,986 s each on 4 vCPUs (AMD EPYC, Intel Xeon).", "r²SCAN relaxation in VASP, 127 runs (163 atoms): 1,312 to 5,011 s each on 16 vCPUs (AMD EPYC, Intel Xeon).", "HSE06 single point in VASP, 4 runs (163 atoms): 970 to 1,998 s each on 16 vCPUs (AMD EPYC)."]}